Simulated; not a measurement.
{"formula": "Ba3Cu2HgO6", "space_group": "P4/mmm", "property": "refractive index and optical absorption", "method": {"name": "r²SCAN by independent particles, moved to HSE06's gap, without excitons, local fields, phonons or spin–orbit coupling", "program": "dft", "known_error": "We have no test on magnets, and in our tests on 54 other crystals with direct gaps over 1.2 eV, it missed the refractive index measured below the gap by 3% on average."}, "notes": ["The onsets share the error of HSE06's gap. In our tests on nine magnetic oxides of copper, HSE06's gap was always wider than the measured one, by 1.4 eV on average.", "The remaining notes are on the crystal's structure and ground state.", "r²SCAN binds monovalent Cu in oxides too weakly against divalent Cu and the metal, by about 0.1 eV for each Cu atom in our test against measurement. So it makes Cu₂O unstable against CuO and Cu, though the real one is stable.", "r²SCAN can choose the wrong magnetic order, or give one to a crystal that really has none."], "caution": "Some of these results are doubtful; see the notes after them.", "structure": {"cell": {"a": 3.926, "c": 13.37}, "sites": [["Ba", "1a", 0, 0, 0], ["Ba", "2g", 0, 0, 0.2836], ["Cu", "2h", 0.5, 0.5, 0.1452], ["Hg", "1d", 0.5, 0.5, 0.5], ["O", "2h", 0.5, 0.5, 0.3522], ["O", "4i", 0, 0.5, 0.1448]], "relaxed_in": "r²SCAN", "starting_structure": "a calculated one from the Alexandria database"}, "values": {"refractive_index_at_long_wavelengths": 2.29, "electronic_permittivity": 5.23, "refractive_index_at_589_nm": 2.6, "refractive_index_at_589_nm_by_polarisation": {"across c": 2.78, "along c": 2.21}, "birefringence_at_long_wavelengths": 0.234, "birefringence_at_589_nm": 0.57, "abbe_number": null, "onset_of_direct_absorption_at_1_per_μm_eV": 2.7, "onset_above_band_gap_eV": 0.94, "onset_of_direct_absorption_at_10_per_μm_eV": 2.73, "direct_absorption_at_589_nm_per_μm": 0, "efficiency_of_an_ideal_solar_cell_0.5_μm_thick_by_direct_absorption_percent": 5.2}, "ground_state": {"method": "r²SCAN", "program": "dft", "energy_above_hull_meV_per_atom": 20, "magnetic_order": "antiferromagnetic"}, "notes_on_the_results": {"notes": ["Every transition is moved up by 1.60 eV, which makes the least direct gap 2.68 eV, as in HSE06. The band gap in HSE06 is 1.76 eV, and without phonons nothing is absorbed between the two.", "The transition across r²SCAN's least direct gap is forbidden or nearly so: its Kane energy 2|p|²/m is under 0.01 eV. The first transition at that point whose mean Kane energy is 1 eV or more lies 2.68 eV higher. But absorption is strong just above that gap, so the transition across the least direct gap doesn't describe the edge.", "Some polarisation reaches 1 per μm at 2.70 eV, and at 2.94 eV all of them do, a spread of 0.24 eV. By axis, it is first reached at 2.70 eV across c and 2.94 eV along c.", "Up to 10 eV, the mean ε₂, smoothed by 0.1 eV, has 5 peaks, of which the lowest in energy and the most prominent are 12 at 2.9 eV, 2.9 at 5.2 eV, 3.9 at 8.1 eV and 3.8 at 9.1 eV.", "The mean index rises by 0.6185 from 656 to 486 nm, for an Abbe number of 2.6, which doesn't count, since the crystal absorbs at or near those wavelengths.", "Sunlight (AM1.5G) offers 20.8 mA/cm² above the band gap of 1.76 eV, of which a film 500 nm thick on a mirror, with no reflection at its front, absorbs 4.0 by direct transitions. With only the radiative loss of a perfect absorber with that gap, a film's efficiency would be 5.2%. With so indirect a gap a real film also absorbs with a phonon's help, as silicon does, and could be far more efficient. That is as uncertain as the absorption near the edge.", "The shift exceeds the gap that it corrects, so the strength of the absorption near the edge is uncertain. Where that absorption is strong, the index is uncertain too, even at long wavelengths. In a magnet one shift for all transitions is crude, and those within an ion's own shell, which colour many such crystals, are missing. If p, d or f levels of Hg form a band edge, spin–orbit coupling mixes them, which can brighten a weak or forbidden transition, though not one that parity forbids, and can shrink the spread between polarisations.", "The remaining notes are on the crystal's structure and ground state.", "Without a U, the gap in r²SCAN of a compound with moments on an open d shell can be several times too narrow."]}, "run_times": {"this_property": ["HSE06 single point with band energies (24 atoms, 16 k-points, bands at 4 k-points, spin-polarised): 61 s on 16 vCPUs (Intel Xeon).", "r²SCAN single point with independent-particle optics (24 atoms, 100 k-points, 50-point k-mesh for the optics, 237 bands, k·p interpolation between the k-points, spin-polarised): 1.7 min on 16 vCPUs (Intel Xeon).", "r²SCAN single point with independent-particle optics (24 atoms, 100 k-points, 1 k-point for the optics, 63 empty bands, spin-polarised): 73 s on 16 vCPUs (Intel Xeon).", "Together these used 63 vCPU-minutes."]}}